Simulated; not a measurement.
{"material": "P4/mmm CoPt(101) on Pmmn TaNi₃(010)", "family": "joints between two conductors", "design": {"substrate": "TaNi3", "film": "CoPt", "fit": 1}, "method": "One abrupt interface between two stoichiometric slabs in vacuum, at 0 K, with the film strained to the substrate. Indices are on the axes of each space group's standard setting. Each crystal was relaxed beforehand in r²SCAN+rVV10 in VASP. The learned potential PET-MAD ranked its faces and endings, and with D3 chose the arrangement, and but for magnetic metals and some other magnets set the film's thinning and inner displacements and each slab's far face, which DFT holds as they are. r²SCAN+rVV10 in our DFT code (PAW, 480 eV, dipole correction) relaxed up to 6 Å on each side of the interface, and the same atoms of each slab alone, for up to three pairs of endings. The values are those of the pair with the highest work of separation less the cost of its two cuts, which is the potential's less what the bare slabs gain in DFT.", "check_against_measurements": {"summary": "The works were compared with published values for 30 pairs. The 6 pairs of solid elements, whose values rest on estimated surface energies, were 0.27 J/m² off (root mean square), but the 24 of a metal on a carbide, nitride or boride, mostly measured as liquid drops and then raised by 28% (the median by which the solid metals' calculated surface energies exceed their liquids' measured surface tensions), were 1.3 J/m² too high on average, and their differences hardly beat predicting none (1.15 against 1.26 J/m²). The work functions of 41 faces, nearly all of elements, were 0.31 eV off, and 0.11 eV too low on average. Works between other compounds, and the distance, are unchecked. About a fifth of the library was added after this comparison: most of its magnets, ordered alloys and semimetals, every crystal of over 24 atoms, and those with Pr, Nd or a noble gas.", "properties": {"work of separation": {"bar": "missed, with an error in a change of 1.18 J/m², against a bar of 0.45 and 1.44 for predicting no change", "least_change_taken_as_resolved": "1.45 J/m²"}, "contact potential": {"bar": "missed, with an error in a change of 0.41 eV, against a bar of 0.30 and 0.82 for predicting no change", "least_change_taken_as_resolved": "0.45 eV"}}}, "warnings": ["Nothing tests how far the two crystals would react in time, or whether this interface could be grown. Other faces, endings or oxygen contents can give very different values."], "caution": "Some of these results are doubtful; see the notes after them.", "substrate": {"formula": "TaNi3", "space_group": "Pmmn", "lattice_lengths_A": [4.198, 5.043, 4.493], "face": "(010)", "cells_in_the_ending": 1, "outer_planes_before_relaxing": "Ni, TaNi at 1.3 Å, Ni₂ at 2.5 Å (the cut goes through a plane of Ni₂, and leaves it partly filled, with Ni)", "on_the_relaxed_bare_face": "each element's outermost atom lies at a depth of 0.0 Å for Ni and 1.1 Å for Ta", "bare_work_function_eV": 4.43}, "film": {"formula": "CoPt", "space_group": "P4/mmm", "lattice_lengths_A": [2.672, 2.672, 3.711], "face": "(101)", "cells_in_the_ending": 1, "outer_planes_before_relaxing": "CoPt, CoPt at 2.2 Å", "on_the_relaxed_bare_face": "each element's outermost atom lies at a depth of 0.0 Å for Pt and 0.1 Å for Co", "note": "The lattice lengths are the unstrained crystal's, and the bare levels the strained film's.", "bare_work_function_eV": 5.08}, "fit": "3 cells of CoPt(101) on 2 of TaNi₃(010), with [10-1] along [001], in 37.7 Å² and 76 atoms; the film is strained by +4.8% and −1.8% in the plane and −1.7% along its normal", "values": {"work_of_separation_J_per_m2": 4.74, "shortest_distance_across_A": 2.34, "contact_potential_eV": 0.65}, "standard_errors": {"work_of_separation_J_per_m2": 0.17, "contact_potential_eV": 0.28, "shortest_distance_across_A": 0.03}, "definitions": {"work_of_separation_J_per_m2": "The energy to part the interface into two relaxed slabs, with the film still strained.", "shortest_distance_across_A": "The shortest distance between an atom of the substrate and one of the film.", "contact_potential_eV": "The film's work function less the substrate's, on the bare faces that join.", "standard_errors": "Rough allowances for tied endings, a field in a slab, charge in r²SCAN's bands or a semimetal's gap on the k-mesh. They aren't statistical, and leave out the method's own error."}, "search": ["the learned potential PET-MAD, with D3's dispersion, relaxed 48 placings of 3 pairs of endings, and has a work of separation of 5.20 J/m² for this one", "TaNi₃ ends, before relaxing and in one cell of its face, in Ni, TaNi at 1.3 Å, Ni₂ at 2.5 Å (the cut goes through a plane of Ni₂, and leaves it partly filled, with Ni)", "CoPt ends, before relaxing and in one cell of its face, in CoPt, CoPt at 2.2 Å", "CoPt's (101) is (111) on the fcc-like axes that are often used for it", "the potential has no spin, and was given Ni in place of Co", "in the search, ferromagnetic CoPt kept its bulk's structure throughout"], "other_endings": ["in the same DFT with TaNi₃ ending in TaNi, Ni₂ at 1.3 Å, TaNi at 2.5 Å, which ranks 0.04 J/m² behind: contact potential +1.20 eV and work of separation 4.45 J/m², with a bare work function of 3.87 eV for TaNi₃ and Co–Ni nearest across (its joined cell's furthest atom, of Pt, moved 0.54 Å)", "in the same DFT with TaNi₃ ending in Ni₂, TaNi at 1.3 Å, Ni₂ at 2.5 Å, which ranks 0.10 J/m² behind: contact potential +0.31 eV and work of separation 4.39 J/m², with a bare work function of 4.77 eV for TaNi₃ and Co–Ni nearest across (its joined cell's furthest atom, of Pt, moved 0.41 Å)", "another pair of endings ties with the first, in this ranking or in the potential's alone, so its values could have come first"], "bonding": "shortest distance across 2.34 Å (Co–Ni, the film's atom first); contacts within 1.17 times their covalent radii and 0.7 Å of both atoms' shortest: Co–Ni 10.6 per nm² at 2.34–2.37 Å, Pt–Ni 21.2 per nm² at 2.63–2.81 Å, Co–Ta 5.3 per nm² at 2.64–2.65 Å, Pt–Ta 10.6 per nm² at 2.67–3.27 Å", "structure": {"cell_A": [[0.0, 4.493, 0.0], [-8.397, 0.0, 0.0], [0.0, 0.0, 38.4]], "symbols": "Ni Ta Ni Ni Ni Ta Ni Ni Ni Ta Ni Ni Ni Ta Ni Ni Ni Ta Ni Ni Ni Ta Ni Ni Ni Ta Ni Ni Ni Ta Ni Ni Ni Ta Ni Ni Ni Ta Ni Ni Co Pt Co Pt Co Pt Co Pt Co Pt Co Pt Co Pt Co Pt Co Pt Co Pt Co Pt Co Pt Co Pt Co Pt Co Pt Co Pt Co Pt Co Pt", "substrate_atoms": 40, "positions_from_the_learned_potential_A": [[-4.2, 2.91, 7.12], [-2.1, 3.84, 8.17], [-4.2, 0.75, 8.04], [-2.1, 1.55, 9.32], [-4.2, 2.91, 9.44], [-4.2, 0.68, 10.59], [-2.1, 3.69, 10.62], [-4.2, 2.96, 11.89], [-2.1, 1.54, 11.89], [-2.1, 3.82, 13.14], [-4.2, 0.81, 13.14], [-2.1, 1.56, 14.36], [-4.2, 2.95, 14.4], [-4.17, 0.66, 15.7], [-2.1, 3.74, 15.68], [-4.25, 2.92, 16.86], [-2.1, 1.65, 16.79], [-2.1, 4.11, 18.29], [-4.98, 0.3, 18.31], [-3.41, 1.96, 18.8], [-8.39, 2.91, 7.12], [-6.3, 3.84, 8.17], [-8.4, 0.75, 8.04], [-6.3, 1.55, 9.32], [-8.4, 2.91, 9.44], [-0.0, 0.68, 10.59], [-6.3, 3.69, 10.62], [-0.0, 2.96, 11.89], [-6.3, 1.54, 11.89], [-6.3, 3.82, 13.14], [0.0, 0.81, 13.14], [-6.3, 1.54, 14.3], [-8.39, 2.95, 14.4], [-0.03, 0.65, 15.7], [-6.3, 3.65, 15.72], [-8.35, 2.92, 16.86], [-6.3, 1.43, 16.64], [-6.31, 2.67, 18.65], [-7.62, 0.3, 18.31], [-0.79, 1.97, 18.8], [-4.9, 3.68, 31.28], [-6.3, 1.44, 31.28], [-4.9, 0.72, 29.15], [-6.3, 2.97, 29.15], [-4.9, 2.26, 27.02], [-6.3, 0.01, 27.02], [-4.9, 3.79, 24.89], [-6.3, 1.55, 24.89], [-4.9, 0.83, 22.75], [-6.3, 3.08, 22.75], [-4.9, 2.37, 20.62], [-6.3, 0.12, 20.62], [-7.7, 3.68, 31.28], [-0.7, 1.44, 31.28], [-7.7, 0.72, 29.15], [-0.7, 2.97, 29.15], [-7.7, 2.26, 27.02], [-0.7, 0.01, 27.02], [-7.7, 3.79, 24.89], [-0.7, 1.55, 24.89], [-7.7, 0.83, 22.75], [-0.7, 3.08, 22.75], [-7.7, 2.37, 20.62], [-0.7, 0.12, 20.62], [-2.1, 3.68, 31.28], [-3.5, 1.44, 31.28], [-2.1, 0.72, 29.15], [-3.5, 2.97, 29.15], [-2.1, 2.26, 27.02], [-3.5, 0.01, 27.02], [-2.1, 3.79, 24.89], [-3.5, 1.55, 24.89], [-2.1, 0.83, 22.75], [-3.5, 3.08, 22.75], [-2.1, 2.37, 20.62], [-3.5, 0.12, 20.62]], "relaxed_positions_A": [[-4.2, 2.91, 7.12], [-2.1, 3.84, 8.17], [-4.2, 0.75, 8.04], [-2.1, 1.55, 9.32], [-4.2, 2.91, 9.44], [-4.2, 0.68, 10.59], [-2.1, 3.69, 10.62], [-4.2, 2.96, 11.89], [-2.1, 1.54, 11.89], [-2.1, 3.82, 13.14], [-4.2, 0.81, 13.14], [-2.1, 1.58, 14.37], [-4.21, 2.97, 14.41], [-4.18, 0.68, 15.69], [-2.1, 3.79, 15.65], [-4.24, 2.95, 16.9], [-2.1, 1.73, 16.81], [-2.11, 4.23, 18.17], [-4.92, 0.43, 18.27], [-3.38, 2.14, 18.91], [-8.39, 2.91, 7.12], [-6.3, 3.84, 8.17], [-8.4, 0.75, 8.04], [-6.3, 1.55, 9.32], [-8.4, 2.91, 9.44], [-0.0, 0.68, 10.59], [-6.3, 3.69, 10.62], [-0.0, 2.96, 11.89], [-6.3, 1.54, 11.89], [-6.3, 3.82, 13.14], [0.0, 0.81, 13.14], [-6.3, 1.55, 14.31], [-8.39, 2.97, 14.41], [-0.02, 0.68, 15.69], [-6.3, 3.68, 15.73], [-8.35, 2.95, 16.89], [-6.3, 1.48, 16.65], [-6.3, 2.8, 18.63], [-7.67, 0.42, 18.26], [-0.8, 2.15, 18.91], [-4.91, 3.53, 31.36], [-6.31, 1.28, 31.36], [-4.91, 0.57, 29.23], [-6.31, 2.81, 29.23], [-4.91, 2.1, 27.1], [-6.31, -0.15, 27.1], [-4.92, 3.69, 24.97], [-6.31, 1.45, 24.93], [-4.92, 0.78, 22.79], [-6.31, 3.05, 22.78], [-4.85, 2.24, 20.77], [-6.29, 0.15, 20.56], [-7.71, 3.53, 31.36], [-0.71, 1.28, 31.36], [-7.71, 0.57, 29.23], [-0.71, 2.81, 29.23], [-7.71, 2.1, 27.1], [-0.71, -0.15, 27.1], [-7.67, 3.68, 24.97], [-0.71, 1.44, 24.92], [-7.68, 0.79, 22.77], [-0.71, 3.11, 22.84], [-7.75, 2.25, 20.78], [-0.69, -0.0, 20.44], [-2.11, 3.53, 31.36], [-3.51, 1.28, 31.36], [-2.11, 0.57, 29.23], [-3.51, 2.81, 29.23], [-2.11, 2.1, 27.1], [-3.51, -0.15, 27.1], [-2.12, 3.69, 24.98], [-3.5, 1.44, 24.93], [-2.13, 0.79, 22.75], [-3.5, 3.09, 22.82], [-2.08, 2.22, 20.87], [-3.5, 0.0, 20.45]], "largest_force_eV_per_A": 0.078}, "notes_on_the_results": {"warnings": ["The joined cell has rearranged, moving an atom of Ni in TaNi₃ by 1.3 Å, and another search could end elsewhere."]}, "run_times": ["structure search with the learned potential PET-MAD and D3 (76 atoms): 122 s on 16 vCPUs (Intel Xeon).", "r²SCAN+rVV10 relaxation of a slab in our DFT code, 7 runs (36 to 76 atoms): 50 to 3,812 s each on 16 vCPUs (AMD EPYC, Intel Xeon).", "r²SCAN+rVV10 single point of a slab in our DFT code, 7 runs (36 to 76 atoms): 46 to 1,960 s each on 16 vCPUs (Intel Xeon)."]}